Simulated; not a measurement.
{"formula": "NbVMn4", "space_group": "F-43m", "property": "relaxed structure and formation energy", "method": {"name": "r²SCAN", "program": "dft", "known_error": "On magnetic metals in our tests, it missed measured formation enthalpies by 0.08 eV per atom and volumes by 2% on average. Its competing phases and elements may have used any of our builds. Put on one zero, their energies agreed within 0.13 meV per atom in nine of ten, but about one magnetic run in fifty ended in another state."}, "notes": ["A learned potential took the relaxation's first steps, and DFT finished it. No distortion of lower symmetry was looked for, except any that an order of spins or orbitals brings, so the crystal may be unstable against one.", "The hull is built from a list of measured and predicted phases of these elements, in the same method. Most of those were relaxed by a learned potential and then loosely by DFT, which in a few left the potential's cell as it was.", "In our tests the cohesive energies of 22 transition metals missed by 0.4 eV per atom on average, and a compound carries its elements' errors in proportion.", "The states at the Fermi level are averaged over about 0.1 eV.", "The formation energy is relative to bcc Nb, bcc V and antiferromagnetic δ-Mn (lower in r²SCAN than its usual form).", "Our list of phases has no other structure of this formula, so none was compared.", "r²SCAN can give a metal moments that are too large, or that the real one lacks, and can choose the wrong order."], "caution": "Some of these results are doubtful; see the notes after them.", "structure": {"cell": {"a": 6.918}, "sites": [["Nb", "4a", 0, 0, 0], ["V", "4c", 0.25, 0.25, 0.25], ["Mn", "16e", 0.6239, 0.6239, 0.6239]], "relaxed_in": "r²SCAN", "before_relaxation": {"source": "a calculated one from the Alexandria database", "space_group": "F-43m", "cell": {"a": 6.703}, "sites": [["Nb", "4a", 0, 0, 0], ["V", "4c", 0.25, 0.25, 0.25], ["Mn", "16e", 0.6245, 0.6245, 0.6245]]}}, "values": {"formation_energy_eV_per_atom": 0.049, "energy_above_hull_meV_per_atom": 148, "cohesive_energy_eV_per_atom": 3.95, "band_gap_eV": 0.0, "states_at_fermi_level_per_eV_per_atom": 0.71, "unenhanced_sommerfeld_coefficient_mJ_per_K2_per_mol_of_atoms": 1.68, "density_g_per_cm3": 7.29, "volume_Å3_per_atom": 13.8, "magnetic_order": "antiferromagnetic", "kind_of_order_is_decided_in_this_method": true, "net_moment_μB_per_formula_unit": 0.0, "dimensions_of_bonding": 3, "is_polar": false, "nearest_neighbours_Å": {"Mn–Mn": 2.43, "Nb–Mn": 2.87, "V–Mn": 2.87}, "neighbours": {"Nb": "12 Mn at 2.87 Å and 4 V at 3.00 Å", "V": "12 Mn at 2.87 Å and 4 Nb at 3.00 Å", "Mn": "6 Mn (3 at 2.43 and 3 at 2.47 Å), 3 V at 2.87 Å and 3 Nb at 2.87 Å [icosahedron]"}, "lowest_mixture_of_other_formulas": [{"formula": "NbMn2", "space_group": "Ama2", "share_of_atoms": 0.5, "formation_energy_eV_per_atom": -0.037}, {"formula": "VMn2", "space_group": "I4/mmm", "share_of_atoms": 0.5, "formation_energy_eV_per_atom": -0.161, "structure_is_by_analogy": true}], "energy_above_that_mixture_meV_per_atom": 148}, "notes_on_the_results": {"notes": ["In its magnetic order, a distortion shifts atoms by up to 0.04 Å, which is averaged out in the structure that is given."]}, "run_times": {"relaxation_and_ground_state": ["The learned potential PET-OMat, first guess at the structure, which DFT may not use (6 atoms): 10 s on 4 vCPUs (AMD EPYC).", "r²SCAN single point, 2 runs (6 atoms, spin-polarised): 22 s (5×5×5 k-mesh) and 41 s (8×8×8 k-mesh, light settings) on 4 vCPUs (Intel Xeon).", "r²SCAN relaxation (6 atoms, 8×8×8 k-mesh, spin-polarised, 6 steps): 26 s on 4 vCPUs (Intel Xeon).", "r²SCAN relaxation, 5 runs (spin-polarised): from 12 s (6 atoms, 8×8×8 k-mesh, 6 steps) to 41 s (12 atoms, 216 k-points, 9 steps) on 16 vCPUs (AMD EPYC), summing to 2.1 min.", "r²SCAN single point, 17 runs: from 8 s (6 atoms, 8×8×8 k-mesh, light settings) to 2.2 min (12 atoms, 256 k-points, spin-polarised, light settings) on 4 vCPUs (Intel Xeon), summing to 9.3 min.", "r²SCAN single point, 4 runs (12 atoms, spin-polarised): from 8 s (256 k-points, light settings) to 32 s (500 k-points) on 16 vCPUs, summing to 77 s.", "r²SCAN single point with band energies (12 atoms, 500 k-points, bands at 129 k-points, spin-polarised): 26 s on 16 vCPUs (AMD EPYC).", "Together these used 1.7 vCPU-hours."]}}